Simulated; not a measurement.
{"material": "ScPtGa", "structure_type": "space group Pnma", "space_group": "Pnma (62)", "method": "Plane-wave PAW DFT, on a perfect, fully ordered crystal. r²SCAN, PBEsol and RPBE each relaxed it at 0 K within its space group, and searched its primitive cell for a lower electronic or magnetic state. Each keeps its own lattice. The main method is r²SCAN, whose lattice and moments any further method takes, with no such search. Spin–orbit coupling is left out unless it's named. Each film or square line is a flawless single crystal at 295 K, with the bulk's bands, and with walls that are assumed to scatter every electron diffusely. Grain boundaries, liners, surface states and confinement are left out, so the narrowest widths only show that model's limit. It's solved in the relaxation-time approximation, in which each state takes the transport time of the nearest patch of the Fermi surface in the bulk's full Boltzmann solution for scattering by phonons. A mean is over 192 evenly spread orientations, as for long grains in series.", "lab_check": "This model passed its lab check on elemental metals' films. With diffuse faces the main method differed from 16 measured rises in resistivity of thin single-crystal films, of 6 elemental metals and nearly all from one laboratory, by 39% on average (12 too low), where our limit for passing is 50%, and gave about half of the one magnet's. It differed from 12 less certain values by a factor of 1.5 on average. An earlier study of this model missed a stricter limit on more films. Lines are unchecked. No compound has a firm check.", "conventional_cell_by_method": {"r²SCAN": {"a_A": 6.3662, "b_A": 4.3359, "c_A": 7.506}, "PBEsol": {"a_A": 6.2665, "b_A": 4.3255, "c_A": 7.4889}, "RPBE": {"a_A": 6.453, "b_A": 4.401, "c_A": 7.6338}}, "primitive_cell_in_r²SCAN": {"vectors_A": [[6.3662, 0.0, 0.0], [0.0, 4.3359, 0.0], [0.0, 0.0, 7.506]], "fractional_sites": [["Sc", 0.0103, 0.25, 0.2071], ["Sc", 0.4897, 0.75, 0.7071], ["Sc", 0.9897, 0.75, 0.7929], ["Sc", 0.5103, 0.25, 0.2929], ["Pt", 0.2674, 0.25, 0.9072], ["Pt", 0.2326, 0.75, 0.4072], ["Pt", 0.7326, 0.75, 0.0928], ["Pt", 0.7674, 0.25, 0.5928], ["Ga", 0.1855, 0.25, 0.5781], ["Ga", 0.3145, 0.75, 0.0781], ["Ga", 0.8145, 0.75, 0.4219], ["Ga", 0.6855, 0.25, 0.9219]]}, "largest_difference_from_a_fuller_solution_on_the_Cartesian_axes_at_5_to_20_nm_percent": {"r²SCAN": 2.7, "PBEsol": 2.7, "RPBE": 2.2, "r²SCAN with spin–orbit coupling": 3.0}, "widths_nm": [2, 3, 4, 5, 7, 10, 15, 20, 30, 50], "mean_resistivity_uohm_cm": {"r²SCAN": {"bulk": 30.3, "film": [69.0, 56.9, 50.5, 46.5, 41.8, 38.3, 35.4, 34.1, 32.7, 31.7], "line": [112.0, 84.5, 70.8, 62.6, 53.1, 45.9, 40.5, 37.8, 35.1, 33.1]}, "PBEsol": {"bulk": 31.3, "film": [69.8, 57.7, 51.4, 47.4, 42.7, 39.2, 36.4, 35.1, 33.7, 32.7], "line": [112.0, 85.0, 71.4, 63.2, 53.8, 46.8, 41.4, 38.7, 36.1, 34.1]}, "RPBE": {"bulk": 33.1, "film": [73.1, 60.6, 53.9, 49.8, 45.0, 41.3, 38.4, 37.0, 35.6, 34.6], "line": [117.0, 88.8, 74.7, 66.2, 56.5, 49.1, 43.5, 40.8, 38.1, 36.0]}, "r²SCAN with spin–orbit coupling": {"bulk": 35.0, "film": [79.3, 65.4, 58.0, 53.5, 48.1, 44.0, 40.8, 39.3, 37.8, 36.6], "line": [128.0, 96.8, 81.1, 71.7, 60.8, 52.7, 46.5, 43.4, 40.5, 38.2]}}, "least_and_most_of_the_orientations_tried_in_r²SCAN_uohm_cm": {"film": {"5 nm": [27.2, 66.2], "10 nm": [24.6, 53.5], "20 nm": [23.2, 47.2]}, "line": {"5 nm": [34.2, 86.3], "10 nm": [28.0, 62.4], "20 nm": [24.9, 51.8]}}, "by_top_face_in_r²SCAN_uohm_cm": {"(001), with the current along [010]": {"film": {"5 nm": 38.9, "10 nm": 33.0, "20 nm": 30.1}, "line": {"5 nm": 51.0, "10 nm": 38.7, "20 nm": 32.7}}, "(001), with the current at right angles to [010]": {"film": {"5 nm": 27.2, "10 nm": 24.6, "20 nm": 23.2}, "line": {"5 nm": 34.2, "10 nm": 28.0, "20 nm": 24.9}}, "(100), with the current along [010]": {"film": {"5 nm": 37.8, "10 nm": 32.6, "20 nm": 29.9}, "line": {"5 nm": 51.0, "10 nm": 38.7, "20 nm": 32.7}}, "(100), with the current at right angles to [010]": {"film": {"5 nm": 55.7, "10 nm": 49.0, "20 nm": 45.3}, "line": {"5 nm": 81.8, "10 nm": 61.4, "20 nm": 51.1}}, "(010), with the current along [100]": {"film": {"5 nm": 28.9, "10 nm": 25.4, "20 nm": 23.6}, "line": {"5 nm": 34.2, "10 nm": 28.0, "20 nm": 24.9}}, "(010), with the current at right angles to [100]": {"film": {"5 nm": 64.2, "10 nm": 53.2, "20 nm": 47.2}, "line": {"5 nm": 81.9, "10 nm": 61.5, "20 nm": 51.1}}, "(110), with the current along [001]": {"film": {"5 nm": 65.8, "10 nm": 53.5, "20 nm": 47.2}, "line": {"5 nm": 83.1, "10 nm": 62.4, "20 nm": 51.8}}, "(110), with the current at right angles to [001]": {"film": {"5 nm": 37.5, "10 nm": 30.2, "20 nm": 26.7}, "line": {"5 nm": 43.9, "10 nm": 33.5, "20 nm": 28.4}}, "(101), with the current along [010]": {"film": {"5 nm": 40.3, "10 nm": 33.6, "20 nm": 30.2}, "line": {"5 nm": 51.8, "10 nm": 39.2, "20 nm": 33.1}}, "(101), with the current at right angles to [010]": {"film": {"5 nm": 57.3, "10 nm": 45.1, "20 nm": 38.9}, "line": {"5 nm": 74.7, "10 nm": 53.3, "20 nm": 42.8}}, "(011), with the current along [100]": {"film": {"5 nm": 29.1, "10 nm": 25.4, "20 nm": 23.6}, "line": {"5 nm": 34.5, "10 nm": 28.2, "20 nm": 25.0}}, "(011), with the current at right angles to [100]": {"film": {"5 nm": 62.8, "10 nm": 50.2, "20 nm": 43.8}, "line": {"5 nm": 77.4, "10 nm": 57.2, "20 nm": 47.2}}, "(111), with the current along [1-10]": {"film": {"5 nm": 36.2, "10 nm": 29.7, "20 nm": 26.4}, "line": {"5 nm": 44.1, "10 nm": 33.6, "20 nm": 28.4}}, "(111), with the current at right angles to [1-10]": {"film": {"5 nm": 62.9, "10 nm": 50.5, "20 nm": 44.3}, "line": {"5 nm": 83.7, "10 nm": 60.2, "20 nm": 48.8}}}, "mean_resistivity_of_a_10_nm_line": {"range_across_methods_as_percent_of_their_mean": 14.0, "over_copper's_in_the_same_functional": {"r²SCAN": 5.66, "PBEsol": 5.83, "RPBE": 5.66, "r²SCAN with spin–orbit coupling": 6.49}}, "mean_resistivity_of_a_5_nm_line": {"range_across_methods_as_percent_of_their_mean": 14.0, "over_copper's_in_the_same_functional": {"r²SCAN": 4.31, "PBEsol": 4.41, "RPBE": 4.29, "r²SCAN with spin–orbit coupling": 4.94}}, "run_times": ["r²SCAN relaxation of the crystal, with a search for lower electronic states, in the DFT code (12 atoms): 296 s on 32 vCPUs (AMD EPYC).", "PBEsol relaxation of the crystal, with a search for lower electronic states, in the DFT code (12 atoms): 143 s on 32 vCPUs (AMD EPYC 9755).", "RPBE relaxation of the crystal, with a search for lower electronic states, in the DFT code (12 atoms): 172 s on 32 vCPUs (AMD EPYC).", "r²SCAN phonons and phonon-limited resistivity, in the DFT code (12 atoms): 2,899 s on 32 vCPUs (AMD EPYC).", "PBEsol phonons and phonon-limited resistivity, in the DFT code (12 atoms): 4,022 s on 32 vCPUs (AMD EPYC 9755).", "RPBE phonons and phonon-limited resistivity, in the DFT code (12 atoms): 1,277 s on 32 vCPUs (AMD EPYC).", "phonons and phonon-limited resistivity in the DFT code, with no result as it passed its time limit: 43,204 s on 32 vCPUs (Intel Xeon).", "r²SCAN with spin–orbit coupling phonons and phonon-limited resistivity, in the DFT code (12 atoms): 1,438 s on one H100."]}